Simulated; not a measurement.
{"material": "amorphous Al₇₉Si₁₆Ti₅ oxide", "nominal_atomic_percent": {"Al": 30.33, "O": 61.61, "Si": 6.14, "Ti": 1.92}, "how_its_cells_were_made": "The learned potential PET-MAD-S 1.6 cooled 6 melts of about 99 atoms (starting temperature 3000 to 3600 K) at 66 to 79 K/ps, with its pressure corrected to DFT's, to 45% of their starting temperature, and then to 300 K in a few ps. VASP, in r²SCAN+rVV10 without spin, then relaxed each glass's atoms and volume at 0 K. Springs kept the hot anions from pairing. So fast a quench leaves more disorder than a real glass has, and the composition may really crystallise or unmix.", "cell": "Number 1 of 6. One cell's values scatter about the glass's.", "atoms_in_the_cell": {"Al": 30, "O": 61, "Si": 6, "Ti": 2}, "structure": {"method": "A learned potential's quench, last relaxed in r²SCAN+rVV10 by our DFT code.", "cubic_cell_side_angstrom": 10.3, "positions_angstrom": {"Al": [[10.16, 6.1, 2.0], [3.38, 6.95, 1.73], [1.27, 2.16, 0.77], [10.27, 0.98, 3.15], [4.14, 0.37, 5.13], [2.44, 9.78, 8.39], [4.56, 2.73, 3.34], [4.09, 5.2, 4.64], [8.27, 5.53, 9.73], [5.3, 4.9, 8.77], [2.46, 4.68, 9.63], [6.14, 0.02, 0.45], [3.23, 0.26, 2.09], [4.18, 1.83, 10.17], [2.81, 7.86, 4.22], [7.9, 9.98, 2.63], [4.37, 7.97, 6.39], [10.26, 3.27, 8.53], [1.35, 7.39, 10.01], [10.08, 7.17, 4.91], [8.22, 1.81, 6.46], [9.7, 9.38, 7.35], [7.77, 5.75, 3.62], [9.18, 0.6, 10.05], [7.19, 2.71, 9.25], [9.69, 6.46, 7.56], [7.57, 8.27, 9.19], [0.91, 8.89, 2.5], [4.47, 8.14, 9.31], [5.95, 3.19, 6.27]], "O": [[3.13, 3.74, 3.17], [5.15, 3.76, 4.71], [9.75, 2.41, 6.98], [2.14, 5.59, 8.17], [2.64, 8.58, 9.74], [9.34, 5.34, 0.74], [0.58, 7.61, 1.3], [7.34, 9.46, 4.23], [9.43, 4.86, 8.38], [0.64, 2.61, 2.38], [9.61, 9.64, 2.6], [9.43, 7.96, 6.35], [6.13, 2.44, 2.64], [7.85, 0.34, 0.85], [4.42, 0.12, 0.78], [1.07, 8.05, 4.1], [6.49, 9.01, 1.87], [6.83, 4.43, 9.65], [2.88, 1.19, 6.1], [3.96, 8.98, 4.94], [9.22, 6.72, 3.41], [2.45, 6.08, 0.45], [4.97, 6.62, 8.47], [7.38, 2.6, 5.12], [0.23, 7.48, 8.7], [7.91, 6.8, 8.19], [8.8, 9.52, 8.92], [8.14, 4.14, 3.17], [5.94, 1.71, 9.96], [8.5, 1.47, 3.09], [2.66, 7.27, 6.07], [1.7, 2.86, 7.58], [0.53, 0.73, 0.15], [0.45, 5.92, 6.13], [5.72, 0.57, 5.82], [1.14, 3.52, 9.95], [7.46, 7.14, 0.29], [1.56, 0.25, 2.67], [4.01, 1.05, 3.53], [1.08, 3.15, 4.77], [1.01, 5.18, 2.93], [2.85, 4.75, 5.74], [4.84, 7.3, 0.79], [4.49, 2.89, 7.22], [7.03, 2.42, 7.54], [2.88, 8.57, 2.38], [6.47, 6.42, 2.69], [6.13, 4.75, 7.17], [6.04, 9.08, 9.43], [7.8, 5.92, 5.38], [0.96, 10.15, 7.51], [3.91, 9.0, 7.74], [4.05, 3.88, 9.63], [6.29, 8.41, 6.53], [2.97, 1.97, 1.14], [8.22, 0.04, 6.54], [5.05, 6.48, 5.56], [3.55, 6.4, 3.42], [0.06, 0.7, 4.91], [8.91, 2.28, 9.46], [3.24, 1.13, 8.75]], "Si": [[3.14, 2.15, 7.44], [7.51, 2.71, 3.45], [1.49, 3.72, 3.31], [6.88, 9.72, 5.72], [6.35, 7.44, 1.48], [2.05, 5.82, 6.58]], "Ti": [[0.92, 1.81, 5.95], [6.63, 6.41, 6.58]]}}, "density": {"method": "The volume that VASP's r²SCAN+rVV10 gave after the learned potential's quench.", "known_error": "It was 4% from the measured density (root mean square) in 45 oxide glasses and dense films.", "g_per_cm3": 3.11}, "thermal_conductivity": {"method": "Calculated by the harmonic theory of Allen and Feldman, in r²SCAN+rVV10 without spin, by our plane-wave PAW DFT code. That relaxed the cell's atoms again at its volume, to 0.003 eV/Å, and found its force constants by perturbation theory, at 500 eV and Γ. They were interpolated to 4×4×4 wavevectors, with the long-ranged forces of the Born charges. A mode's diffusivity sums its couplings to the others by the heat flux, and we gave that sum's delta function a Gaussian's standard deviation of 1.5 meV, which is four spacings of the lower half of the modes. The modes have Bose–Einstein statistics, and the structure is frozen at every temperature. Anharmonicity, the long free paths of sound waves, any electrons' heat and a film's interfaces are left out.", "known_error": "It usually reads low, and it failed its check on films. For about 55 bulk oxide glasses at room temperature, it gave a median 0.8 of the measured value, and 0.65 to 1.1 for eight in ten. About a quarter of those were measured as diffusivities, which we multiplied by our own heat capacities. For 19 oxide and nitride films the median was 0.8 too, but that range was 0.5 to 1.6, and it predicted the changes between one laboratory's films no better than assuming none. In–Zn and In–Ga–Zn oxides read 0.45 to 0.75, and no oxide of Hf or Zr could be checked. Other temperatures are nearly unchecked, and the cold values can be much lower still, as Si₃N₄'s was at 100 K.", "at_300_k_w_per_m_k": 1.41, "along_x_y_and_z_at_300_k_w_per_m_k": [1.54, 1.34, 1.35], "by_temperature_w_per_m_k": {"100 K": 0.558, "150 K": 0.87, "200 K": 1.11, "250 K": 1.28, "300 K": 1.41, "400 K": 1.58, "500 K": 1.68, "600 K": 1.74}}, "dielectric_response": {"method": "Perturbation theory in r²SCAN+rVV10 by our DFT code, on a shifted 2×2×2 mesh, with the ions' part from the harmonic modes at Γ. One soft mode can dominate that part in a cell.", "known_error": "These weren't themselves checked against measurements. In 356 oxide cells both constants were a median 2% above those of a method in VASP, whose static constant erred by about 25% against measured oxides. That one was 1.6 to 1.8 times too high for five of nine films with much La or Zr, and only 0.4 to 0.6 of the four highest measured constants, those of Nb₂O₅, SrTa₂O₆, LaLuO₃ and a bismuth borate.", "electronic_dielectric_constant": 2.86, "static_dielectric_constant": 9.95, "mean_born_charges_e": {"Al": 2.82, "O": -1.83, "Si": 3.23, "Ti": 3.95}}, "run_times": ["r²SCAN+rVV10 relaxation, perturbation theory with a field and Allen–Feldman sums in our DFT code (99 atoms): 377 s on 16 vCPUs (AMD EPYC)."]}